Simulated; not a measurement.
{"formula": "Na2SrMg(PO4)2", "space_group": "C2/c", "property": "electric field gradients and quadrupole couplings", "method": {"name": "r²SCAN", "program": "dft", "known_error": "In our tests on 74 crystals, 83 quadrupole couplings of various elements lay typically 10% from the measured ones, and within 25% four times in five, though small ones can be far off."}, "notes": ["The gradients are for atoms at rest. Vzz is the tensor's principal value of largest size. A coupling is the size of eQVzz/h, for the isotope's tabulated quadrupole moment Q (Stone, IAEA, INDC(NDS)-0833, 2021). A site's number counts its element's sites in the structure's order.", "The remaining notes are on the crystal's structure and ground state.", "The gap in r²SCAN is typically 20 to 30% too narrow, by our tests."], "structure": {"cell": {"a": 9.068, "b": 5.297, "c": 13.475, "beta": 89.94}, "sites": [["Na", "8f", 0.1674, 0.4767, 0.4111], ["Sr", "4e", 0, 0.9408, 0.25], ["Mg", "4a", 0, 0, 0], ["P", "8f", 0.1672, 0.4798, 0.1328], ["O", "8f", 0.0711, 0.2464, 0.1093], ["O", "8f", 0.1012, 0.2878, 0.5788], ["O", "8f", 0.1726, 0.4674, 0.7437], ["O", "8f", 0.1764, 0.065, 0.909]], "relaxed_in": "r²SCAN", "starting_structure": "a calculated one from the Open Quantum Materials Database"}, "values": {"sites": {"Na": {"Vzz_1e21_V_per_m2": -0.69, "asymmetry": 0.28, "Vzz_axis": "towards a neighbouring O", "isotope": "23Na", "quadrupole_coupling_size_MHz": 1.73, "highest_NQR_line_MHz": 0.878}, "Sr": {"Vzz_1e21_V_per_m2": -3.69, "asymmetry": 0.74, "isotope": "87Sr", "quadrupole_coupling_size_MHz": 27.2, "highest_NQR_line_MHz": 4.33}, "Mg": {"Vzz_1e21_V_per_m2": 0.48, "asymmetry": 0.66, "isotope": "25Mg", "quadrupole_coupling_size_MHz": 2.32, "highest_NQR_line_MHz": 0.649}, "P": {"Vzz_1e21_V_per_m2": -1.92, "asymmetry": 0.42}, "O1": {"Vzz_1e21_V_per_m2": 8.64, "asymmetry": 0.02, "isotope": "17O", "quadrupole_coupling_size_MHz": 5.35, "highest_NQR_line_MHz": 1.6}, "O2": {"Vzz_1e21_V_per_m2": 8.55, "asymmetry": 0.05, "isotope": "17O", "quadrupole_coupling_size_MHz": 5.29, "highest_NQR_line_MHz": 1.59}, "O3": {"Vzz_1e21_V_per_m2": 8.04, "asymmetry": 0.19, "isotope": "17O", "quadrupole_coupling_size_MHz": 4.98, "highest_NQR_line_MHz": 1.48}, "O4": {"Vzz_1e21_V_per_m2": 8.5, "asymmetry": 0.08, "isotope": "17O", "quadrupole_coupling_size_MHz": 5.26, "highest_NQR_line_MHz": 1.58}}}, "ground_state": {"method": "r²SCAN", "program": "dft", "energy_above_hull_meV_per_atom": 0, "magnetic_order": "none"}, "run_times": {"this_property": ["r²SCAN single point with electric field gradients (28 atoms, 120 k-points): 10 s on 16 vCPUs (AMD EPYC)."]}}